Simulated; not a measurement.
{"formula": "BaCu2RhF8", "space_group": "C2/m", "property": "Bader charges", "method": {"name": "r²SCAN+U (U = 3 eV on Cu), with Bader's analysis of the density", "program": "our DFT code", "known_error": "In our tests on over 100 crystals, our DFT code's and VASP's mean charges of an element differed by 0.01 e in the median, and by about 0.3 e at most, in perchlorates, where our DFT code's match a calculation with all the electrons."}, "notes": ["Sites are numbered by element in the order of the structure's list, and are given only where an element's atoms differ by 0.05 e or more.", "A Bader charge is not an oxidation state: in a salt it's usually smaller, and in an alloy it also counts how the atoms share the space.", "Our own script averages the atoms' charges, and gives any maximum of the density on a bond between two like atoms of a non-metal or metalloid to those atoms.", "Electrons between the atoms, as in an electride, count as an atom's unless the density has a maximum there.", "The remaining notes are on the crystal's structure and ground state.", "r²SCAN+U can choose the wrong magnetic order, or give one to a crystal that really has none."], "caution": "The crystal's structure or ground state is in some doubt; see the notes after the results.", "structure": {"cell": {"a": 8.061, "b": 5.446, "c": 7.857, "beta": 94.02}, "sites": [["Ba", "2a", 0, 0, 0], ["Cu", "4i", 0.3289, 0, 0.6997], ["Rh", "2c", 0, 0, 0.5], ["F", "4i", 0.241, 0, 0.4694], ["F", "4i", 0.3229, 0, 0.9392], ["F", "8j", 0.0197, 0.2354, 0.6936]], "relaxed_in": "r²SCAN+U (U = 3 eV on Cu)", "starting_structure": "a calculated one from the Alexandria database"}, "values": {"mean_charges_e": {"Ba": 1.76, "Cu": 1.1, "Rh": 1.64, "F": -0.7}, "charges_of_unlike_sites_e": {"F1": -0.64, "F2": -0.78, "F3": -0.69}, "mean_basin_volumes_Å3": {"Ba": 25.1, "Cu": 12.1, "Rh": 11.6, "F": 13.8}}, "ground_state": {"method": "r²SCAN+U", "program": "our DFT code", "energy_above_hull_meV_per_atom": 166, "magnetic_order": "ferromagnetic", "kind_of_order_is_decided_in_this_method": false}, "notes_on_the_results": {"notes": ["The remaining notes are on the crystal's structure and ground state.", "The magnetic order is undecided, since the lowest states are too close to rank with confidence.", "The ground state's Fermi level lies about 0.4 eV above a gap of about 0.8 eV, with 1 electron between them for every 12 atoms, and about 0.2 eV below a gap of about 1.1 eV, with 1 hole between them for every 12 atoms.", "The crystal comes out as a metal with its U, which suits insulators: a U favours moments, and an order of charges or orbitals that would open a gap can be missed."]}, "run_times": {"this_property": ["Our DFT code, r²SCAN+U single point with Bader charges (12 atoms, 576 k-points, spin-polarised): 36 s on 16 vCPUs (AMD EPYC)."]}}